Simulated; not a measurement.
{"material": "amorphous Hf₃₉Zr₃₆La₂₅ oxynitride with 6% N", "nominal_atomic_percent": {"Hf": 13.83, "La": 8.86, "N": 3.87, "O": 60.67, "Zr": 12.76}, "how_its_cells_were_made": "The learned potential PET-MAD-S 1.6 cooled 6 melts of about 102 atoms (starting temperature 4300 to 4500 K) at 95 to 290 K/ps, with its pressure corrected to DFT's, to 45% of their starting temperature, and then to 300 K in a few ps. VASP, in r²SCAN+rVV10 without spin, then relaxed each glass's atoms and volume at 0 K. Springs kept the hot anions from pairing. So fast a quench leaves more disorder than a real glass has, and the composition may really crystallise or unmix.", "cell": "Number 2 of 6. One cell's values scatter about the glass's.", "atoms_in_the_cell": {"Hf": 14, "La": 10, "N": 4, "O": 63, "Zr": 13}, "structure": {"method": "A learned potential's quench, last relaxed in r²SCAN+rVV10 by our DFT code.", "cubic_cell_side_angstrom": 11.213, "positions_angstrom": {"Hf": [[2.57, 2.32, 5.48], [9.06, 7.29, 0.32], [10.23, 1.51, 8.95], [2.82, 8.28, 7.8], [4.68, 8.84, 10.62], [7.25, 0.72, 9.31], [9.93, 10.74, 0.96], [11.01, 5.26, 8.34], [1.0, 10.02, 3.32], [4.5, 2.88, 0.03], [0.34, 6.97, 2.14], [1.85, 2.89, 8.6], [8.64, 6.98, 6.36], [7.94, 4.05, 10.29]], "La": [[11.06, 3.81, 0.55], [7.61, 3.68, 6.81], [11.03, 8.98, 9.3], [2.14, 6.43, 5.19], [7.39, 2.61, 2.29], [7.2, 9.69, 2.71], [5.49, 8.3, 5.55], [4.2, 0.36, 8.29], [2.11, 0.54, 0.33], [5.77, 6.03, 1.03]], "N": [[8.66, 1.29, 5.43], [2.73, 10.3, 2.22], [6.91, 7.52, 7.4], [3.78, 7.37, 9.33]], "O": [[1.82, 7.96, 3.24], [4.34, 1.19, 5.38], [3.88, 6.83, 6.74], [1.73, 9.92, 8.27], [4.37, 1.39, 1.39], [9.14, 5.52, 7.64], [7.72, 7.58, 4.62], [6.94, 4.99, 2.98], [4.51, 6.82, 3.72], [2.82, 3.59, 7.07], [5.81, 1.71, 10.13], [8.78, 0.44, 2.45], [0.26, 10.43, 10.98], [6.14, 0.68, 3.3], [10.66, 0.06, 7.61], [2.05, 1.17, 7.21], [9.07, 7.74, 9.54], [8.88, 2.95, 0.49], [1.71, 8.67, 5.99], [6.16, 10.18, 9.71], [4.04, 4.88, 10.63], [2.71, 2.11, 3.39], [0.46, 2.53, 4.99], [9.74, 3.2, 3.24], [7.2, 10.21, 5.36], [2.09, 11.2, 4.74], [9.7, 8.57, 6.77], [6.37, 1.16, 7.44], [4.82, 9.69, 3.8], [9.85, 5.85, 1.68], [7.78, 5.82, 11.11], [8.22, 10.46, 8.13], [7.72, 7.45, 1.95], [5.97, 5.37, 6.16], [6.19, 7.49, 10.0], [9.93, 4.74, 10.02], [5.46, 8.95, 1.3], [8.42, 2.47, 8.82], [2.23, 2.99, 0.86], [10.75, 10.63, 4.94], [6.52, 4.63, 8.78], [1.4, 4.59, 9.61], [1.61, 5.64, 1.14], [4.33, 9.5, 7.27], [0.18, 0.44, 2.35], [3.52, 7.5, 0.68], [10.49, 6.61, 4.01], [3.39, 4.22, 4.64], [4.53, 4.27, 2.19], [8.81, 5.08, 5.15], [10.72, 9.03, 2.29], [8.62, 9.33, 0.49], [0.49, 1.91, 10.15], [6.38, 3.03, 4.77], [11.05, 3.15, 7.96], [9.09, 0.48, 10.39], [1.07, 7.0, 8.64], [0.39, 5.29, 6.33], [1.06, 4.98, 3.46], [3.52, 10.36, 10.24], [3.25, 2.06, 9.76], [11.12, 7.5, 0.16], [6.35, 3.72, 0.41]], "Zr": [[7.45, 8.7, 8.95], [6.45, 0.97, 5.32], [4.0, 0.47, 3.24], [9.04, 10.55, 6.26], [5.33, 4.78, 4.36], [3.75, 8.5, 2.5], [1.14, 10.64, 6.45], [10.76, 4.43, 4.7], [2.64, 3.95, 2.53], [5.44, 6.25, 8.26], [10.16, 1.35, 3.97], [2.51, 6.15, 10.49], [8.54, 6.21, 3.32]]}}, "density": {"method": "The volume that VASP's r²SCAN+rVV10 gave after the learned potential's quench.", "known_error": "It was 4% from the measured density (root mean square) in 45 oxide glasses and dense films.", "g_per_cm3": 7.23}, "thermal_conductivity": {"method": "Calculated by the harmonic theory of Allen and Feldman, in r²SCAN+rVV10 without spin, by our plane-wave PAW DFT code. That relaxed the cell's atoms again at its volume, to 0.003 eV/Å, and found its force constants by perturbation theory, at 500 eV and Γ. They were interpolated to 4×4×4 wavevectors, with the long-ranged forces of the Born charges. A mode's diffusivity sums its couplings to the others by the heat flux, and we gave that sum's delta function a Gaussian's standard deviation of 0.98 meV, which is four spacings of the lower half of the modes. The modes have Bose–Einstein statistics, and the structure is frozen at every temperature. Anharmonicity, the long free paths of sound waves, any electrons' heat and a film's interfaces are left out.", "known_error": "It usually reads low, and it failed its check on films. For about 55 bulk oxide glasses at room temperature, it gave a median 0.8 of the measured value, and 0.65 to 1.1 for eight in ten. About a quarter of those were measured as diffusivities, which we multiplied by our own heat capacities. For 19 oxide and nitride films the median was 0.8 too, but that range was 0.5 to 1.6, and it predicted the changes between one laboratory's films no better than assuming none. In–Zn and In–Ga–Zn oxides read 0.45 to 0.75, and no oxide of Hf or Zr could be checked. Other temperatures are nearly unchecked, and the cold values can be much lower still, as Si₃N₄'s was at 100 K.", "at_300_k_w_per_m_k": 0.813, "along_x_y_and_z_at_300_k_w_per_m_k": [0.846, 0.796, 0.796], "by_temperature_w_per_m_k": {"100 K": 0.412, "150 K": 0.57, "200 K": 0.682, "250 K": 0.759, "300 K": 0.813, "400 K": 0.878, "500 K": 0.913, "600 K": 0.934}}, "dielectric_response": {"method": "Perturbation theory in r²SCAN+rVV10 by our DFT code, on a shifted 2×2×2 mesh, with the ions' part from the harmonic modes at Γ. One soft mode can dominate that part in a cell.", "known_error": "These weren't themselves checked against measurements. In 356 oxide cells both constants were a median 2% above those of a method in VASP, whose static constant erred by about 25% against measured oxides. That one was 1.6 to 1.8 times too high for five of nine films with much La or Zr, and only 0.4 to 0.6 of the four highest measured constants, those of Nb₂O₅, SrTa₂O₆, LaLuO₃ and a bismuth borate.", "electronic_dielectric_constant": 4.64, "static_dielectric_constant": 24.2, "mean_born_charges_e": {"Hf": 4.94, "La": 4.27, "N": -3.23, "O": -2.6, "Zr": 5.0}}, "notes_on_the_results": {"remarks": ["1 of the 6 melts showed Bragg peaks at first, and ended amorphous only when cooled again, faster."]}, "run_times": ["r²SCAN+rVV10 relaxation, perturbation theory with a field and Allen–Feldman sums in our DFT code (104 atoms): 798 s on 16 vCPUs (AMD EPYC)."]}